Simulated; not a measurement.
{"formula": "GeSb4Se7", "space_group": "P-3m1", "property": "Seebeck coefficient against doping and temperature", "of": {"carriers": "electrons"}, "method": {"name": "Boltzmann equation at a constant relaxation time, on r²SCAN's bands with spin–orbit coupling and without rVV10", "program": "The DFT code and BoltzTraP2 26.3.1", "known_error": "In our tests on 18 doped crystals with gaps under 1 eV in r²SCAN, it missed 76 measured coefficients by 24 μV/K in the median, and nine in ten by under 100."}, "notes": ["BoltzTraP2 interpolated the bands from 53 k-points that symmetry leaves distinct, and misses further points near the edges by about 13 meV.", "The undoped values hang on the gap, and the coefficient above all on the assumption that electrons and holes have the same relaxation time. At 300 K they hold only for a perfect crystal, since a real one's defects can outnumber so few carriers.", "Each mass is that of one parabolic band with as many electrons and the same conductivity or Seebeck coefficient. Those are of the electrons alone, and count the undoped crystal's own among them.", "The values without an axis are for grains of all orientations side by side.", "While one sign of carrier conducts, the coefficient depends on how the relaxation time changes with energy, and not on its length. The second set of values has scattering in proportion to the density of states, which in doped crystals missed measurements by more, nearly always falling short, and sometimes had the wrong sign.", "Doping only moves the Fermi level in the static crystal's bands, which is crude at 10²¹ per cm³. Phonon drag and polarons are left out, and whether the crystal can be so doped or so heated isn't calculated.", "The remaining notes are on the crystal's structure and ground state.", "The ground state's two gaps alone don't show whether spin–orbit coupling has inverted the bands."], "caution": "Some of these results are doubtful; see the notes after them.", "structure": {"cell": {"a": 4.017, "c": 22.573}, "sites": [["Ge", "1a", 0, 0, 0], ["Sb", "2d", "1/3", "2/3", 0.1544], ["Sb", "2d", "1/3", "2/3", 0.4166], ["Se", "1b", 0, 0, 0.5], ["Se", "2c", 0, 0, 0.2228], ["Se", "2d", "1/3", "2/3", 0.6521], ["Se", "2d", "1/3", "2/3", 0.9298]], "relaxed_in": "r²SCAN+rVV10", "starting_structure": "a calculated one from the Alexandria database"}, "values": {"seebeck_coefficient_microvolt_per_K": null}, "ground_state": {"method": "r²SCAN+rVV10", "program": "dft", "energy_above_hull_meV_per_atom": 25, "magnetic_order": "none"}, "notes_on_the_results": {"notes": ["The interpolation misses further points near the edges by about 13 meV, which is more than our check allows. So the figures are only a guide, and aren't counted as this crystal's values.", "The undoped crystal's own electrons and holes change the coefficient by 10 μV/K or more up to 10¹⁹ per cm³ at 600 K and up to 10¹⁹ at 900 K, and the second set's often at heavier doping and lower temperature too. Those values hang on the gap, and on giving electrons and holes the same relaxation time. r²SCAN usually makes a gap too narrow.", "The bands have a gap of 0.15 eV, against a gap of 0.25 eV without spin–orbit coupling.", "Within 0.3 eV of their bottom, the conduction bands have minima at A (one valley). Valleys with a barrier of under 15 meV between them count as one.", "A null Seebeck coefficient at one doping is where the Fermi level would lie over 0.5 eV beyond the gap, which wasn't calculated.", "The highest power factor is sought among the dopings of 10¹⁷ to 10²¹ per cm³ that give the coefficient the carriers' own sign, and leave the Fermi level within 0.5 eV of the gap. At 300 and 600 K it is still rising at one of those limits. At 300 and 600 K its coefficient is under 100 μV/K in size, so the carriers' own conduction of heat would leave a poor thermoelectric.", "The remaining notes are on the crystal's structure and ground state.", "In r²SCAN+rVV10, a gap as narrow as this crystal's is often half the real one, or less."]}, "run_times": {"this_property": ["r²SCAN single point, 2 runs (12 atoms): 6 s (36 k-points) and 10 s (162 k-points) on 4 vCPUs (AMD EPYC).", "r²SCAN single point with band energies (12 atoms, 144 k-points, bands at 71 k-points): 12 s on 16 vCPUs (AMD EPYC).", "r²SCAN single point with band energies, 2 runs (12 atoms, 144 k-points): 10 s (bands at 3 k-points) and 12 s (bands at 20 k-points) on 4 vCPUs (AMD EPYC).", "r²SCAN+SOC single point with band energies, 3 runs (12 atoms, 98 k-points): from 18 s (bands at 10 k-points) to 34 s (bands at 47 k-points) on 16 vCPUs (AMD EPYC), summing to 77 s.", "BoltzTraP2, band interpolation and Boltzmann transport (12 atoms, 12 bands, 53 irreducible k-points): 5 s on 4 vCPUs (AMD EPYC).", "BoltzTraP2, band interpolation and search for valleys (12 atoms, 12 bands, 53 irreducible k-points): 3 s on 4 vCPUs (AMD EPYC).", "Together these used 27 vCPU-minutes."]}}